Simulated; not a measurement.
{"material": "YSi on In₂AsP(001)", "family": "semiconductors under one contact", "design": {"semiconductor": "In2AsP", "face": "(001)", "contact": "YSi"}, "name": "YSi on In₂AsP(001)", "semiconductor": "In2AsP", "semiconductor_face": "(001)", "contact": "YSi", "contact_structure": "CrB type", "contact_space_group": "Cmcm", "spin": "none, so any magnetic order is left out", "terminating_element": null, "segregated_element": null, "method": "Periodic cells of alternating semiconductor and contact, each with two interfaces and its own orientation of the contact, which takes the strain. The learned potential PET-MAD chose each cell's endings and arrangement. Our DFT code then relaxed all but the semiconductor's middle in r²SCAN (PAW, 480 eV). A barrier joins r²SCAN's Fermi level to the bulk's HSE06 band edges through the electrostatic potential in that middle, with spin–orbit coupling in the valence edge. It and the interface energy are means of the cell's two interfaces. The interface energy is against the bulk semiconductor and the strained contact, whose strain energy is the learned potential's, at the chemical potentials given, which are in the middle of any range that is left free, and against the pure element for any added atoms. That with no reservoir has each cell at the potentials that favour it least, of those that the two crystals allow with the difference between the two mixed elements held as given. A relaxation has settled once its forces are under 0.12 eV/Å and the next step promises under 0.03 eV, or once they are under 0.35 eV/Å and two steps have gained under 0.03 eV.", "check_against_measurements": {"summary": "The calculated electron barriers were compared with 84 published values, for cleanly laid metals and a few silicides on 16 semiconductors, and their difference between two semiconductors under one contact was 0.42 eV off (root mean square), or 0.38 eV without two partly finished cases. Diamond, SiC, GaN and ZnO were then set aside, as their barriers had been 0.6 to 1.2 eV off in separate checks of changing the contact, and on the other eleven it was 0.30 eV off, against 0.58 eV for predicting none, with barriers that were 0.16 eV too low on average, and nearly 0.4 eV on ZnS, ZnTe and CdTe. The difference between two contacts on one III–V crystal was worse than predicting none, and so was that between two nitrides or other such compounds on Si or Ge. On Ge, counting a later comparison, six of the seven contacts that were calculated under 0.35 eV measure 0.49 to 0.60. The ordered alloys, InAs, GaSb, AlSb, AlP, BP, BAs, BeTe, CdSe, the polar faces of CdS, compound contacts on any of these but Si and Ge, hole barriers, interface energies and the effect of changing the face are unchecked.", "properties": {"electron barrier": {"bar": "missed, with an error in a change of 0.42 eV, against a bar of 0.40 and 1.50 for predicting no change, once two partly finished cases are counted", "least_change_taken_as_resolved": "0.45 eV"}}, "failed": {"a barrier's change between two contacts on one III–V crystal": "an error in a change of 0.22 eV, against a bar of 0.40 and 0.17 for predicting no change", "a barrier's change between two nitrides or other such compounds on Si or Ge": "an error in a change of 0.36 eV, against a bar of 0.40 and 0.26 for predicting no change"}}, "notes": ["arsenic's chemical potential is against its layers as r²SCAN relaxed them, which lie much further apart than in grey arsenic", "every interface is clean and at 0 K; the search lets the outer 3 to 4 Å of each crystal mix, which for a reactive metal can take up most or all of the contact, as that may be only 11 Å thick", "the search is short and can miss the lowest arrangement, and the barriers have no image lowering or band bending", "the k-mesh is shifted to leave out the zone's centre, so states at a band's very edge aren't sampled; a negative barrier means that the Fermi level lies in the band, and its size is rough", "VASP supplied the band edges' small steps from the k-mesh to the true extrema, and the spin–orbit shift", "the two mixed elements' chemical potentials differ as the energies of formation of InAs and InP do, or as nearly as the contact allows", "In₂AsP is an ordered crystal, which stands for the alloy with equal parts"], "caution": "Some of these results are doubtful; see the notes after them.", "electron_barrier_eV": -0.12, "hole_barrier_eV": 0.87, "hse06_band_gap_eV": 0.75, "interface_energy_J_per_m2": -0.33, "interface_energy_with_no_reservoir_J_per_m2": 0.64, "values_are": "means over the cells", "cells_without_a_result": 0, "barrier_standard_error_eV": 0.14, "barrier_standard_error_is": "from these cells' scatter", "chemical_potentials_against_the_elements_eV": {"In": -0.37, "As": -0.39, "P": -0.37, "Y": -0.92, "Si": -0.92}, "cells": [{"contact_face": "(110)", "contact_strains_percent": [5.4, 4.3], "area_angstrom2": 72.2, "formula": "As20In36P22Si18Y26", "electron_barrier_eV": 0.25, "hole_barrier_eV": 0.5, "interface_energy_J_per_m2": -0.61, "k_mesh": [4, 2, 1], "largest_force_eV_per_angstrom": 0.061, "relaxation_settled": true, "thickest_mixed_layer_angstrom": 2.2, "contact_atoms": 44, "contact_atoms_over_3.6_angstrom_from_the_semiconductors": 30, "structure_from_the_learned_potential": {"lattice_angstrom": [[4.247, 4.248, 0.0], [-8.495, 8.496, 0.0], [-4.212, 2.735, 43.361]], "species": ["Si", "Si", "Si", "Si", "Si", "Si", "Y", "Y", "Y", "Y", "Y", "Y", "P", "P", "P", "P", "P", "In", "Y", "In", "In", "In", "As", "As", "As", "As", "In", "In", "In", "In", "P", "P", "P", "P", "In", "In", "In", "In", "As", "As", "As", "As", "In", "In", "In", "In", "P", "P", "P", "P", "In", "In", "In", "In", "As", "As", "As", "As", "In", "In", "In", "In", "P", "P", "P", "P", "In", "In", "In", "In", "As", "As", "As", "As", "In", "In", "In", "In", "P", "P", "P", "P", "In", "In", "In", "Y", "In", "As", "As", "As", "P", "As", "Y", "Y", "Y", "Y", "Y", "Y", "Si", "Si", "Si", "Si", "Si", "Si", "Y", "Y", "Y", "Y", "Y", "Y", "Si", "Si", "Si", "Si", "Si", "Si", "Y", "Y", "Y", "Y", "Y", "Y"], "cartesian_positions_angstrom": [[-4.496, 6.477, -18.132], [-7.4, 9.359, -18.071], [-1.664, 3.604, -18.015], [-2.671, 11.12, -17.492], [0.14, 8.287, -17.417], [2.865, 5.428, -17.395], [-4.844, 9.063, -16.598], [-1.921, 6.16, -16.514], [0.775, 3.267, -16.163], [-5.431, 5.628, -15.14], [-3.966, 12.538, -15.14], [1.576, 7.01, -15.061], [-3.247, 7.789, -14.848], [-5.883, 10.558, -14.617], [-0.457, 5.126, -14.41], [-0.642, 1.824, -13.531], [-6.771, 6.924, -13.238], [-2.372, 6.282, -12.919], [-4.472, 9.073, -12.772], [-4.298, 4.176, -12.183], [-0.009, 3.85, -12.105], [-8.319, 8.542, -11.816], [-2.272, 8.506, -10.674], [2.111, 4.156, -10.555], [-2.138, 4.199, -10.511], [-6.139, 8.604, -10.418], [-2.127, 6.437, -9.003], [-2.107, 10.602, -9.008], [2.118, 2.132, -8.864], [2.11, 6.331, -8.958], [0.0, 6.372, -7.501], [-4.247, 6.372, -7.501], [-4.247, 10.62, -7.501], [0.0, 2.124, -7.501], [0.0, 8.496, -6.048], [-4.247, 8.496, -6.048], [0.0, 0.0, -6.048], [0.0, 4.248, -6.048], [-2.124, 8.496, -4.501], [-6.371, 8.496, -4.501], [2.124, 4.248, -4.501], [-2.124, 4.248, -4.501], [-2.124, 6.372, -2.952], [-2.124, 10.62, -2.952], [2.124, 2.124, -2.952], [2.124, 6.372, -2.952], [0.0, 6.372, -1.5], [-4.247, 6.372, -1.5], [-4.247, 10.62, -1.5], [0.0, 2.124, -1.5], [0.0, 8.496, -0.047], [-4.247, 8.496, -0.047], [0.0, 0.0, -0.047], [0.0, 4.248, -0.047], [-2.124, 8.496, 1.5], [-6.371, 8.496, 1.5], [2.124, 4.248, 1.5], [-2.124, 4.248, 1.5], [-2.124, 6.372, 3.048], [-2.124, 10.62, 3.048], [2.124, 2.124, 3.048], [2.124, 6.372, 3.048], [0.0, 6.372, 4.501], [-4.247, 6.372, 4.501], [-4.247, 10.62, 4.501], [0.0, 2.124, 4.501], [0.0, 8.496, 5.954], [-4.247, 8.496, 5.954], [0.0, 0.0, 5.954], [0.0, 4.248, 5.954], [-2.124, 8.496, 7.501], [-6.371, 8.496, 7.501], [2.124, 4.248, 7.501], [-2.124, 4.248, 7.501], [-2.104, 6.386, 9.062], [-2.201, 10.621, 9.081], [2.146, 2.106, 9.103], [2.136, 6.374, 8.963], [-0.093, 1.964, 10.431], [-4.23, 6.364, 10.516], [0.098, 6.379, 10.528], [-4.257, 10.711, 10.668], [0.063, 4.103, 11.747], [-3.865, 4.227, 11.989], [-4.312, 8.482, 12.168], [3.785, 4.507, 12.696], [-6.391, 6.342, 12.779], [1.699, 2.46, 13.188], [-1.781, 4.923, 13.454], [-0.74, 8.904, 14.477], [2.283, 5.86, 14.629], [-3.412, 11.742, 14.841], [0.268, 3.942, 15.167], [-2.683, 6.862, 15.204], [-5.519, 9.647, 15.244], [-3.168, 3.375, 16.285], [-6.072, 6.134, 16.606], [-0.506, 0.578, 16.646], [-1.084, 5.558, 17.461], [-3.967, 8.315, 17.5], [1.7, 2.647, 17.54], [-3.525, 5.851, 18.107], [-0.771, 3.099, 18.149], [-6.408, 8.712, 18.199], [1.359, 5.204, 19.244], [-1.432, 7.991, 19.217], [-4.281, 10.823, 19.252], [-2.078, 4.559, 20.342], [-4.912, 7.334, 20.334], [0.73, 1.714, 20.356], [0.049, 6.689, 21.424], [-2.786, 9.485, 21.429], [2.888, 3.85, 21.428], [0.394, 4.201, 22.012], [-2.453, 7.016, 22.011], [-5.262, 9.827, 22.01], [-1.716, 2.106, 23.084], [-4.572, 4.903, 23.097], [-7.349, 7.714, 23.099], [-0.965, 5.722, 24.199], [-3.763, 8.491, 24.224], [1.92, 2.845, 24.18]]}, "structure_relaxed_in_r2scan": {"lattice_angstrom": [[4.247, 4.248, 0.0], [-8.495, 8.496, 0.0], [-4.164, 2.775, 43.374]], "species": ["Si", "Si", "Si", "Si", "Si", "Si", "Y", "Y", "Y", "Y", "Y", "Y", "P", "P", "P", "P", "P", "In", "Y", "In", "In", "In", "As", "As", "As", "As", "In", "In", "In", "In", "P", "P", "P", "P", "In", "In", "In", "In", "As", "As", "As", "As", "In", "In", "In", "In", "P", "P", "P", "P", "In", "In", "In", "In", "As", "As", "As", "As", "In", "In", "In", "In", "P", "P", "P", "P", "In", "In", "In", "In", "As", "As", "As", "As", "In", "In", "In", "In", "P", "P", "P", "P", "In", "In", "In", "Y", "In", "As", "As", "As", "P", "As", "Y", "Y", "Y", "Y", "Y", "Y", "Si", "Si", "Si", "Si", "Si", "Si", "Y", "Y", "Y", "Y", "Y", "Y", "Si", "Si", "Si", "Si", "Si", "Si", "Y", "Y", "Y", "Y", "Y", "Y"], "cartesian_positions_angstrom": [[-4.501, 6.512, -18.146], [-7.384, 9.372, -18.091], [-1.649, 3.614, -18.026], [-2.695, 11.147, -17.493], [0.14, 8.278, -17.412], [2.857, 5.409, -17.383], [-4.88, 9.063, -16.587], [-1.948, 6.133, -16.511], [0.753, 3.259, -16.139], [-5.452, 5.626, -15.137], [-4.008, 12.534, -15.143], [1.597, 6.96, -15.092], [-3.26, 7.782, -14.877], [-5.915, 10.539, -14.612], [-0.473, 5.177, -14.399], [-0.653, 1.815, -13.515], [-6.825, 6.895, -13.245], [-2.387, 6.331, -12.906], [-4.502, 9.041, -12.783], [-4.253, 4.168, -12.18], [-0.021, 3.864, -12.117], [-8.302, 8.535, -11.801], [-2.249, 8.513, -10.682], [2.111, 4.169, -10.569], [-2.128, 4.209, -10.495], [-6.116, 8.586, -10.412], [-2.125, 6.446, -8.998], [-2.114, 10.597, -8.997], [2.124, 2.137, -8.875], [2.114, 6.33, -8.956], [0.0, 6.372, -7.501], [-4.247, 6.372, -7.501], [-4.247, 10.62, -7.501], [0.0, 2.124, -7.501], [0.0, 8.496, -6.048], [-4.247, 8.496, -6.048], [0.0, 0.0, -6.048], [0.0, 4.248, -6.048], [-2.124, 8.496, -4.501], [-6.371, 8.496, -4.501], [2.124, 4.248, -4.501], [-2.124, 4.248, -4.501], [-2.124, 6.372, -2.952], [-2.124, 10.62, -2.952], [2.124, 2.124, -2.952], [2.124, 6.372, -2.952], [0.0, 6.372, -1.5], [-4.247, 6.372, -1.5], [-4.247, 10.62, -1.5], [0.0, 2.124, -1.5], [0.0, 8.496, -0.047], [-4.247, 8.496, -0.047], [0.0, 0.0, -0.047], [0.0, 4.248, -0.047], [-2.124, 8.496, 1.5], [-6.371, 8.496, 1.5], [2.124, 4.248, 1.5], [-2.124, 4.248, 1.5], [-2.124, 6.372, 3.048], [-2.124, 10.62, 3.048], [2.124, 2.124, 3.048], [2.124, 6.372, 3.048], [0.0, 6.372, 4.501], [-4.247, 6.372, 4.501], [-4.247, 10.62, 4.501], [0.0, 2.124, 4.501], [0.0, 8.496, 5.954], [-4.247, 8.496, 5.954], [0.0, 0.0, 5.954], [0.0, 4.248, 5.954], [-2.124, 8.496, 7.501], [-6.371, 8.496, 7.501], [2.124, 4.248, 7.501], [-2.124, 4.248, 7.501], [-2.09, 6.379, 9.052], [-2.196, 10.619, 9.091], [2.143, 2.111, 9.1], [2.125, 6.371, 8.974], [-0.09, 1.956, 10.432], [-4.206, 6.371, 10.507], [0.084, 6.379, 10.547], [-4.266, 10.701, 10.672], [0.062, 4.099, 11.741], [-3.852, 4.241, 11.991], [-4.275, 8.485, 12.142], [3.803, 4.533, 12.712], [-6.363, 6.429, 12.818], [1.716, 2.499, 13.192], [-1.774, 4.918, 13.471], [-0.827, 8.866, 14.454], [2.292, 5.874, 14.637], [-3.417, 11.75, 14.883], [0.279, 3.959, 15.179], [-2.691, 6.824, 15.234], [-5.53, 9.634, 15.23], [-3.174, 3.378, 16.259], [-6.067, 6.125, 16.613], [-0.522, 0.595, 16.653], [-1.086, 5.549, 17.46], [-3.979, 8.298, 17.505], [1.667, 2.634, 17.549], [-3.552, 5.816, 18.125], [-0.797, 3.074, 18.172], [-6.45, 8.692, 18.225], [1.363, 5.207, 19.26], [-1.439, 7.991, 19.232], [-4.3, 10.823, 19.264], [-2.076, 4.573, 20.335], [-4.911, 7.346, 20.327], [0.731, 1.72, 20.358], [0.065, 6.714, 21.43], [-2.778, 9.51, 21.429], [2.912, 3.875, 21.429], [0.392, 4.197, 22.026], [-2.452, 7.021, 22.016], [-5.274, 9.827, 22.035], [-1.703, 2.123, 23.097], [-4.573, 4.918, 23.119], [-7.342, 7.725, 23.123], [-0.95, 5.733, 24.196], [-3.744, 8.51, 24.228], [1.935, 2.884, 24.19]]}}, {"contact_face": "(110)", "contact_strains_percent": [-0.0, -1.0], "area_angstrom2": 108.3, "formula": "As31In54P31Si30Y41", "electron_barrier_eV": -0.14, "hole_barrier_eV": 0.89, "interface_energy_J_per_m2": -0.23, "rough_electron_barriers_at_the_semiconductors_upper_and_lower_faces_from_the_field_in_its_middle_eV": [-0.41, 0.14], "k_mesh": [4, 2, 1], "largest_force_eV_per_angstrom": 0.053, "relaxation_settled": true, "thickest_mixed_layer_angstrom": 2.2, "contact_atoms": 71, "contact_atoms_over_3.6_angstrom_from_the_semiconductors": 48, "structure_from_the_learned_potential": {"lattice_angstrom": [[8.495, 4.248, 0.0], [-8.495, 8.496, 0.0], [-1.526, 1.472, 43.155]], "species": ["Si", "Si", "Si", "Si", "Si", "Si", "Si", "Si", "Si", "Si", "Y", "Y", "Y", "Y", "Y", "Y", "Y", "P", "Y", "Y", "P", "P", "P", "P", "In", "P", "P", "Y", "In", "In", "In", "In", "In", "As", "As", "As", "As", "As", "As", "In", "In", "In", "In", "In", "In", "P", "P", "P", "P", "P", "P", "In", "In", "In", "In", "In", "In", "As", "As", "As", "As", "As", "As", "In", "In", "In", "In", "In", "In", "P", "P", "P", "P", "P", "P", "In", "In", "In", "In", "In", "In", "As", "As", "As", "As", "As", "As", "In", "In", "In", "In", "In", "In", "P", "P", "P", "P", "P", "P", "In", "In", "In", "In", "In", "In", "As", "As", "As", "As", "As", "As", "In", "In", "In", "In", "In", "In", "P", "P", "P", "P", "P", "P", "In", "In", "In", "In", "In", "Y", "In", "As", "As", "As", "As", "As", "As", "As", "Y", "Y", "Y", "Y", "Y", "Y", "Y", "Y", "Y", "Y", "Si", "Si", "Si", "Si", "Si", "Si", "Si", "Si", "Si", "Si", "Y", "Y", "Y", "Y", "Y", "Y", "Y", "Y", "Y", "Y", "Si", "Si", "Si", "Si", "Si", "Si", "Si", "Si", "Si", "Si", "Y", "Y", "Y", "Y", "Y", "Y", "Y", "Y", "Y", "Y"], "cartesian_positions_angstrom": [[-6.368, 6.76, -17.874], [5.474, 5.105, -17.806], [0.38, 7.631, -17.793], [-4.733, 10.152, -17.763], [-1.293, 4.224, -17.736], [0.013, 9.996, -17.213], [-6.865, 9.078, -17.199], [3.329, 4.024, -17.102], [-1.804, 6.567, -17.085], [5.066, 7.478, -17.083], [-2.51, 11.227, -16.146], [2.544, 8.74, -16.082], [-0.797, 1.768, -16.054], [0.836, 5.252, -16.022], [-4.371, 7.785, -15.922], [-0.829, 8.343, -14.981], [4.194, 5.804, -14.912], [-6.99, 8.601, -14.916], [-2.318, 4.806, -14.709], [2.809, 2.447, -14.631], [6.398, 4.493, -14.197], [1.736, 7.024, -14.146], [-3.247, 9.568, -14.127], [0.174, 3.314, -14.011], [1.184, 10.521, -13.754], [-4.648, 5.939, -13.694], [-0.155, 6.477, -13.187], [-0.06, 0.828, -12.614], [4.09, 7.797, -12.308], [-4.201, 8.188, -12.164], [4.357, 4.557, -12.112], [-0.023, 8.69, -11.693], [0.04, 4.404, -11.639], [-6.457, 8.495, -10.762], [-2.303, 4.242, -10.548], [6.51, 4.3, -10.589], [2.255, 8.471, -10.463], [-2.245, 8.504, -10.4], [2.271, 4.207, -10.394], [2.124, 6.363, -8.893], [-6.351, 6.45, -9.002], [-2.147, 10.745, -8.952], [-2.13, 2.104, -8.959], [-2.13, 6.327, -8.921], [2.137, 2.005, -8.962], [4.247, 6.372, -7.501], [-4.247, 6.372, -7.501], [0.0, 10.62, -7.501], [0.0, 2.124, -7.501], [0.0, 6.372, -7.501], [4.247, 2.124, -7.501], [-4.247, 4.248, -6.048], [-4.247, 8.496, -6.048], [0.0, 0.0, -6.048], [0.0, 4.248, -6.048], [0.0, 8.496, -6.048], [4.247, 4.248, -6.048], [2.124, 8.496, -4.501], [-6.371, 8.496, -4.501], [6.371, 4.248, -4.501], [-2.124, 4.248, -4.501], [-2.124, 8.496, -4.501], [2.124, 4.248, -4.501], [2.124, 6.372, -2.952], [-6.371, 6.372, -2.952], [-2.124, 10.62, -2.952], [-2.124, 2.124, -2.952], [-2.124, 6.372, -2.952], [2.124, 2.124, -2.952], [4.247, 6.372, -1.5], [-4.247, 6.372, -1.5], [0.0, 10.62, -1.5], [0.0, 2.124, -1.5], [0.0, 6.372, -1.5], [4.247, 2.124, -1.5], [-4.247, 4.248, -0.047], [-4.247, 8.496, -0.047], [0.0, 0.0, -0.047], [0.0, 4.248, -0.047], [0.0, 8.496, -0.047], [4.247, 4.248, -0.047], [2.124, 8.496, 1.5], [-6.371, 8.496, 1.5], [6.371, 4.248, 1.5], [-2.124, 4.248, 1.5], [-2.124, 8.496, 1.5], [2.124, 4.248, 1.5], [2.124, 6.372, 3.048], [-6.371, 6.372, 3.048], [-2.124, 10.62, 3.048], [-2.124, 2.124, 3.048], [-2.124, 6.372, 3.048], [2.124, 2.124, 3.048], [4.247, 6.372, 4.501], [-4.247, 6.372, 4.501], [0.0, 10.62, 4.501], [0.0, 2.124, 4.501], [0.0, 6.372, 4.501], [4.247, 2.124, 4.501], [-4.247, 4.248, 5.954], [-4.247, 8.496, 5.954], [0.0, 0.0, 5.954], [0.0, 4.248, 5.954], [0.0, 8.496, 5.954], [4.247, 4.248, 5.954], [2.124, 8.496, 7.501], [-6.371, 8.496, 7.501], [6.371, 4.248, 7.501], [-2.124, 4.248, 7.501], [-2.124, 8.496, 7.501], [2.124, 4.248, 7.501], [2.025, 6.347, 9.071], [-6.416, 6.357, 8.992], [-2.179, 10.611, 9.031], [-2.094, 2.156, 9.066], [-2.047, 6.38, 9.002], [2.194, 2.141, 9.025], [-0.049, 10.453, 10.403], [0.114, 2.302, 10.477], [4.199, 6.416, 10.505], [-4.228, 6.3, 10.513], [4.261, 2.157, 10.626], [-0.082, 6.307, 10.714], [-8.326, 8.481, 11.463], [3.171, 8.39, 11.911], [-4.266, 8.464, 11.98], [4.308, 4.382, 12.031], [0.247, 8.561, 12.214], [-2.287, 5.628, 12.373], [0.328, 3.871, 12.649], [-6.518, 7.699, 13.228], [6.788, 4.71, 13.29], [-1.114, 10.911, 14.094], [2.61, 5.032, 14.138], [-2.448, 7.738, 14.164], [-3.962, 4.17, 14.201], [1.122, 1.84, 14.333], [1.849, 9.719, 14.915], [0.148, 6.365, 14.977], [-1.54, 2.864, 15.065], [-4.956, 8.9, 15.204], [5.059, 3.796, 15.244], [-8.344, 8.396, 16.161], [3.556, 6.744, 16.269], [-3.21, 5.911, 16.276], [-1.567, 9.336, 16.36], [1.872, 3.368, 16.461], [1.088, 7.986, 17.262], [-0.625, 4.616, 17.308], [-5.706, 7.084, 17.322], [6.189, 5.442, 17.363], [-4.049, 10.527, 17.435], [0.636, 10.336, 17.952], [-1.06, 6.942, 17.96], [-2.768, 3.55, 17.976], [-6.2, 9.43, 18.022], [4.036, 4.426, 18.055], [3.228, 9.015, 19.111], [-3.57, 8.165, 19.128], [-0.174, 2.24, 19.128], [-1.863, 11.585, 19.131], [1.526, 5.66, 19.128], [3.294, 2.616, 20.262], [5.02, 6.039, 20.267], [-0.086, 8.571, 20.226], [-1.782, 5.185, 20.24], [-6.886, 7.692, 20.25], [0.824, 3.881, 21.388], [2.526, 7.263, 21.391], [-2.575, 9.801, 21.38], [-4.269, 6.403, 21.381], [7.617, 4.715, 21.372], [-1.328, 2.84, 21.984], [0.358, 6.234, 21.999], [-4.734, 8.762, 21.986], [2.064, 9.608, 21.989], [5.446, 3.664, 21.978], [-3.814, 4.08, 23.128], [-2.126, 7.455, 23.132], [1.287, 1.514, 23.068], [-0.422, 10.849, 23.083], [2.964, 4.91, 23.133], [-3.748, 10.389, 24.255], [6.442, 5.306, 24.187], [1.36, 7.862, 24.274], [-0.352, 4.451, 24.266], [-5.435, 7.001, 24.251]]}, "structure_relaxed_in_r2scan": {"lattice_angstrom": [[8.495, 4.248, 0.0], [-8.495, 8.496, 0.0], [-1.56, 1.464, 43.15]], "species": ["Si", "Si", "Si", "Si", "Si", "Si", "Si", "Si", "Si", "Si", "Y", "Y", "Y", "Y", "Y", "Y", "Y", "P", "Y", "Y", "P", "P", "P", "P", "In", "P", "P", "Y", "In", "In", "In", "In", "In", "As", "As", "As", "As", "As", "As", "In", "In", "In", "In", "In", "In", "P", "P", "P", "P", "P", "P", "In", "In", "In", "In", "In", "In", "As", "As", "As", "As", "As", "As", "In", "In", "In", "In", "In", "In", "P", "P", "P", "P", "P", "P", "In", "In", "In", "In", "In", "In", "As", "As", "As", "As", "As", "As", "In", "In", "In", "In", "In", "In", "P", "P", "P", "P", "P", "P", "In", "In", "In", "In", "In", "In", "As", "As", "As", "As", "As", "As", "In", "In", "In", "In", "In", "In", "P", "P", "P", "P", "P", "P", "In", "In", "In", "In", "In", "Y", "In", "As", "As", "As", "As", "As", "As", "As", "Y", "Y", "Y", "Y", "Y", "Y", "Y", "Y", "Y", "Y", "Si", "Si", "Si", "Si", "Si", "Si", "Si", "Si", "Si", "Si", "Y", "Y", "Y", "Y", "Y", "Y", "Y", "Y", "Y", "Y", "Si", "Si", "Si", "Si", "Si", "Si", "Si", "Si", "Si", "Si", "Y", "Y", "Y", "Y", "Y", "Y", "Y", "Y", "Y", "Y"], "cartesian_positions_angstrom": [[-6.33, 6.742, -17.883], [5.499, 5.114, -17.811], [0.403, 7.654, -17.786], [-4.715, 10.144, -17.752], [-1.255, 4.216, -17.742], [0.04, 10.021, -17.187], [-6.863, 9.052, -17.158], [3.351, 4.031, -17.125], [-1.798, 6.583, -17.087], [5.104, 7.467, -17.067], [-2.496, 11.207, -16.169], [2.578, 8.722, -16.076], [-0.753, 1.764, -16.062], [0.867, 5.285, -16.041], [-4.362, 7.775, -15.882], [-0.822, 8.338, -14.983], [4.245, 5.773, -14.923], [-6.965, 8.635, -14.863], [-2.261, 4.801, -14.713], [2.844, 2.474, -14.643], [6.456, 4.475, -14.237], [1.751, 6.989, -14.132], [-3.217, 9.579, -14.102], [0.207, 3.333, -14.01], [1.189, 10.528, -13.818], [-4.615, 5.948, -13.717], [-0.152, 6.518, -13.153], [-0.077, 0.868, -12.615], [4.087, 7.792, -12.344], [-4.215, 8.177, -12.182], [4.335, 4.43, -12.142], [-0.037, 8.775, -11.743], [0.053, 4.429, -11.64], [-6.468, 8.481, -10.76], [-2.302, 4.244, -10.558], [6.499, 4.269, -10.593], [2.238, 8.464, -10.492], [-2.246, 8.497, -10.411], [2.276, 4.22, -10.372], [2.118, 6.378, -8.9], [-6.347, 6.427, -9.016], [-2.148, 10.722, -8.96], [-2.13, 2.098, -8.984], [-2.122, 6.319, -8.939], [2.131, 2.005, -8.97], [4.247, 6.372, -7.501], [-4.247, 6.372, -7.501], [0.0, 10.62, -7.501], [0.0, 2.124, -7.501], [0.0, 6.372, -7.501], [4.247, 2.124, -7.501], [-4.247, 4.248, -6.048], [-4.247, 8.496, -6.048], [0.0, 0.0, -6.048], [0.0, 4.248, -6.048], [0.0, 8.496, -6.048], [4.247, 4.248, -6.048], [2.124, 8.496, -4.501], [-6.371, 8.496, -4.501], [6.371, 4.248, -4.501], [-2.124, 4.248, -4.501], [-2.124, 8.496, -4.501], [2.124, 4.248, -4.501], [2.124, 6.372, -2.952], [-6.371, 6.372, -2.952], [-2.124, 10.62, -2.952], [-2.124, 2.124, -2.952], [-2.124, 6.372, -2.952], [2.124, 2.124, -2.952], [4.247, 6.372, -1.5], [-4.247, 6.372, -1.5], [0.0, 10.62, -1.5], [0.0, 2.124, -1.5], [0.0, 6.372, -1.5], [4.247, 2.124, -1.5], [-4.247, 4.248, -0.047], [-4.247, 8.496, -0.047], [0.0, 0.0, -0.047], [0.0, 4.248, -0.047], [0.0, 8.496, -0.047], [4.247, 4.248, -0.047], [2.124, 8.496, 1.5], [-6.371, 8.496, 1.5], [6.371, 4.248, 1.5], [-2.124, 4.248, 1.5], [-2.124, 8.496, 1.5], [2.124, 4.248, 1.5], [2.124, 6.372, 3.048], [-6.371, 6.372, 3.048], [-2.124, 10.62, 3.048], [-2.124, 2.124, 3.048], [-2.124, 6.372, 3.048], [2.124, 2.124, 3.048], [4.247, 6.372, 4.501], [-4.247, 6.372, 4.501], [0.0, 10.62, 4.501], [0.0, 2.124, 4.501], [0.0, 6.372, 4.501], [4.247, 2.124, 4.501], [-4.247, 4.248, 5.954], [-4.247, 8.496, 5.954], [0.0, 0.0, 5.954], [0.0, 4.248, 5.954], [0.0, 8.496, 5.954], [4.247, 4.248, 5.954], [2.124, 8.496, 7.501], [-6.371, 8.496, 7.501], [6.371, 4.248, 7.501], [-2.124, 4.248, 7.501], [-2.124, 8.496, 7.501], [2.124, 4.248, 7.501], [2.031, 6.342, 9.093], [-6.417, 6.36, 9.022], [-2.165, 10.612, 9.045], [-2.114, 2.154, 9.066], [-2.042, 6.385, 9.027], [2.212, 2.14, 9.029], [-0.046, 10.396, 10.437], [0.106, 2.286, 10.438], [4.207, 6.454, 10.505], [-4.229, 6.369, 10.534], [4.268, 2.208, 10.62], [-0.058, 6.287, 10.714], [-8.445, 8.457, 11.386], [3.165, 8.444, 11.871], [-4.236, 8.535, 12.023], [4.296, 4.423, 12.039], [0.249, 8.495, 12.328], [-2.285, 5.661, 12.38], [0.321, 3.85, 12.605], [-6.602, 7.941, 13.254], [6.768, 4.742, 13.275], [-1.057, 10.941, 14.142], [2.597, 4.984, 14.12], [-2.463, 7.729, 14.194], [-3.979, 4.164, 14.19], [1.228, 1.726, 14.195], [1.815, 9.759, 14.941], [0.132, 6.358, 14.992], [-1.55, 2.854, 15.077], [-4.907, 8.868, 15.286], [5.063, 3.788, 15.247], [-8.357, 8.412, 16.245], [3.551, 6.739, 16.274], [-3.231, 5.89, 16.297], [-1.555, 9.336, 16.401], [1.867, 3.305, 16.423], [1.083, 7.992, 17.27], [-0.608, 4.587, 17.291], [-5.72, 7.076, 17.35], [6.167, 5.43, 17.372], [-4.033, 10.528, 17.454], [0.63, 10.33, 17.987], [-1.069, 6.931, 17.961], [-2.772, 3.537, 17.974], [-6.198, 9.431, 18.033], [3.991, 4.41, 18.05], [3.222, 9.005, 19.114], [-3.579, 8.156, 19.127], [-0.182, 2.232, 19.117], [-1.871, 11.589, 19.136], [1.51, 5.647, 19.117], [3.293, 2.605, 20.269], [5.011, 6.022, 20.266], [-0.091, 8.552, 20.23], [-1.782, 5.171, 20.236], [-6.883, 7.686, 20.259], [0.815, 3.871, 21.372], [2.518, 7.247, 21.379], [-2.582, 9.794, 21.372], [-4.27, 6.395, 21.375], [7.616, 4.71, 21.363], [-1.341, 2.826, 21.986], [0.342, 6.225, 22.004], [-4.745, 8.75, 21.989], [2.061, 9.598, 21.993], [5.436, 3.655, 21.985], [-3.823, 4.072, 23.114], [-2.138, 7.457, 23.135], [1.279, 1.507, 23.082], [-0.432, 10.841, 23.074], [2.945, 4.896, 23.13], [-3.751, 10.38, 24.253], [6.438, 5.291, 24.178], [1.354, 7.856, 24.264], [-0.356, 4.434, 24.262], [-5.427, 6.986, 24.236]]}}, {"contact_face": "(021)", "contact_strains_percent": [-0.9, -2.4], "area_angstrom2": 108.3, "formula": "As32In54P30Si32Y42", "electron_barrier_eV": -0.38, "hole_barrier_eV": 1.13, "interface_energy_J_per_m2": -0.2, "rough_electron_barriers_at_the_semiconductors_upper_and_lower_faces_from_the_field_in_its_middle_eV": [-0.64, -0.12], "k_mesh": [4, 2, 1], "largest_force_eV_per_angstrom": 0.072, "relaxation_settled": true, "thickest_mixed_layer_angstrom": 2.1, "contact_atoms": 74, "contact_atoms_over_3.6_angstrom_from_the_semiconductors": 51, "structure_from_the_learned_potential": {"lattice_angstrom": [[8.495, 0.0, 0.0], [0.0, 12.744, 0.0], [-0.058, -5.103, 43.944]], "species": ["Y", "Y", "Y", "Y", "Si", "Si", "Si", "Si", "Si", "Si", "Si", "Si", "Y", "Y", "Y", "Y", "Y", "Y", "Y", "Y", "P", "P", "P", "As", "P", "P", "P", "Y", "In", "In", "In", "In", "In", "In", "As", "As", "As", "As", "As", "As", "In", "In", "In", "In", "In", "In", "P", "P", "P", "P", "P", "P", "In", "In", "In", "In", "In", "In", "As", "As", "As", "As", "As", "As", "In", "In", "In", "In", "In", "In", "P", "P", "P", "P", "P", "P", "In", "In", "In", "In", "In", "In", "As", "As", "As", "As", "As", "As", "In", "In", "In", "In", "In", "In", "P", "P", "P", "P", "P", "P", "In", "In", "In", "In", "In", "In", "As", "As", "As", "As", "As", "As", "In", "In", "In", "In", "In", "In", "P", "P", "P", "P", "P", "P", "In", "In", "In", "In", "In", "In", "Y", "As", "As", "As", "As", "As", "As", "As", "Y", "Y", "Y", "Y", "Y", "Y", "Y", "Y", "Si", "Si", "Si", "Si", "Si", "Si", "Si", "Si", "Y", "Y", "Y", "Y", "Y", "Y", "Y", "Y", "Si", "Si", "Si", "Si", "Si", "Si", "Si", "Si", "Y", "Y", "Y", "Y", "Y", "Y", "Y", "Y", "Si", "Si", "Si", "Si", "Si", "Si", "Si", "Si", "Y", "Y", "Y", "Y"], "cartesian_positions_angstrom": [[0.04, 7.798, -18.703], [4.297, 7.819, -18.701], [6.417, 1.435, -18.712], [2.163, 1.425, -18.708], [0.046, 3.087, -17.606], [4.277, 3.081, -17.596], [2.149, 9.44, -17.48], [6.438, 9.458, -17.446], [4.283, 5.457, -17.098], [2.153, 11.824, -16.973], [6.449, 11.876, -16.943], [0.048, 5.397, -16.919], [2.151, 7.052, -15.717], [6.418, 7.059, -15.709], [4.271, 0.708, -15.7], [0.091, 0.748, -15.632], [6.33, 3.706, -15.589], [2.239, 3.672, -15.497], [4.305, 10.121, -15.426], [0.035, 10.027, -15.242], [2.154, 11.829, -14.685], [6.447, 11.919, -14.628], [4.29, 5.497, -14.274], [4.27, 7.802, -13.997], [0.02, 2.922, -13.942], [0.037, 7.299, -13.902], [4.267, 2.561, -13.795], [6.504, 1.705, -12.593], [0.044, 5.015, -12.384], [0.122, 11.829, -12.179], [4.169, 11.921, -12.142], [0.038, 8.935, -11.952], [4.157, 4.41, -11.94], [4.244, 9.069, -11.733], [6.479, 4.21, -10.693], [2.12, 12.748, -10.644], [6.385, 12.6, -10.539], [1.964, 4.353, -10.574], [6.428, 8.446, -10.455], [2.09, 8.537, -10.387], [6.376, 10.516, -8.863], [6.382, 2.07, -8.951], [6.374, 6.298, -8.939], [2.118, 10.715, -8.932], [2.097, 2.134, -9.033], [2.125, 6.38, -8.918], [8.495, 10.62, -7.501], [8.495, 2.124, -7.501], [8.495, 6.372, -7.501], [4.247, 10.62, -7.501], [4.247, 2.124, -7.501], [4.247, 6.372, -7.501], [0.0, 0.0, -6.048], [0.0, 4.248, -6.048], [0.0, 8.496, -6.048], [4.247, 0.0, -6.048], [4.247, 4.248, -6.048], [4.247, 8.496, -6.048], [6.371, 12.744, -4.501], [6.371, 4.248, -4.501], [6.371, 8.496, -4.501], [2.124, 12.744, -4.501], [2.124, 4.248, -4.501], [2.124, 8.496, -4.501], [6.371, 10.62, -2.952], [6.371, 2.124, -2.952], [6.371, 6.372, -2.952], [2.124, 10.62, -2.952], [2.124, 2.124, -2.952], [2.124, 6.372, -2.952], [8.495, 10.62, -1.5], [8.495, 2.124, -1.5], [8.495, 6.372, -1.5], [4.247, 10.62, -1.5], [4.247, 2.124, -1.5], [4.247, 6.372, -1.5], [0.0, 0.0, -0.047], [0.0, 4.248, -0.047], [0.0, 8.496, -0.047], [4.247, 0.0, -0.047], [4.247, 4.248, -0.047], [4.247, 8.496, -0.047], [6.371, 12.744, 1.5], [6.371, 4.248, 1.5], [6.371, 8.496, 1.5], [2.124, 12.744, 1.5], [2.124, 4.248, 1.5], [2.124, 8.496, 1.5], [6.371, 10.62, 3.048], [6.371, 2.124, 3.048], [6.371, 6.372, 3.048], [2.124, 10.62, 3.048], [2.124, 2.124, 3.048], [2.124, 6.372, 3.048], [8.495, 10.62, 4.501], [8.495, 2.124, 4.501], [8.495, 6.372, 4.501], [4.247, 10.62, 4.501], [4.247, 2.124, 4.501], [4.247, 6.372, 4.501], [0.0, 0.0, 5.954], [0.0, 4.248, 5.954], [0.0, 8.496, 5.954], [4.247, 0.0, 5.954], [4.247, 4.248, 5.954], [4.247, 8.496, 5.954], [6.371, 12.744, 7.501], [6.371, 4.248, 7.501], [6.371, 8.496, 7.501], [2.124, 12.744, 7.501], [2.124, 4.248, 7.501], [2.124, 8.496, 7.501], [6.366, 10.624, 9.062], [6.363, 2.138, 8.998], [6.365, 6.358, 9.016], [2.121, 10.624, 9.035], [2.115, 2.129, 8.983], [2.115, 6.36, 9.022], [0.006, 2.199, 10.387], [4.226, 2.198, 10.386], [4.243, 6.297, 10.445], [8.485, 6.302, 10.448], [4.248, 10.632, 10.75], [8.492, 10.636, 10.749], [4.198, 4.227, 11.967], [0.036, 4.229, 11.968], [8.412, 0.33, 12.039], [4.318, 0.334, 12.043], [8.38, 8.22, 12.066], [4.342, 8.21, 12.068], [2.123, 10.644, 12.544], [6.365, 3.785, 13.414], [2.118, 4.202, 13.488], [6.368, 1.117, 13.616], [6.362, 7.562, 13.627], [2.116, 0.413, 13.712], [2.112, 8.152, 13.733], [6.359, 10.739, 14.666], [8.44, 12.412, 15.624], [4.275, 12.412, 15.628], [2.112, 5.981, 15.637], [8.39, 8.906, 15.639], [4.331, 8.907, 15.642], [6.357, 5.795, 15.677], [2.112, 2.532, 15.768], [6.359, 2.534, 16.047], [2.111, 10.55, 16.864], [0.025, 4.186, 17.01], [4.197, 4.186, 17.011], [6.359, 10.545, 17.068], [8.482, 6.576, 17.56], [4.235, 6.577, 17.561], [2.11, 0.126, 17.641], [6.359, 0.161, 17.707], [2.112, 8.202, 18.754], [6.359, 8.175, 18.764], [4.215, 1.811, 18.798], [0.008, 1.812, 18.799], [2.111, 4.728, 18.99], [6.359, 4.715, 18.996], [4.195, 11.065, 18.953], [8.521, 11.066, 18.954], [2.111, 0.004, 20.129], [6.356, -0.029, 20.133], [4.231, 6.382, 20.112], [8.483, 6.384, 20.113], [2.113, 2.368, 20.792], [6.359, 2.353, 20.778], [4.233, 8.718, 20.766], [8.484, 8.721, 20.765], [2.114, 10.367, 21.921], [6.355, 10.363, 21.922], [4.24, 4.014, 21.96], [8.48, 4.014, 21.958], [2.111, 6.882, 22.099], [6.356, 6.883, 22.097], [4.233, 0.523, 22.101], [8.482, 0.52, 22.094], [2.107, 2.175, 23.262], [6.361, 2.174, 23.256], [4.232, 8.531, 23.247], [8.48, 8.525, 23.242], [2.11, 4.529, 23.949], [6.365, 4.529, 23.948], [4.23, 10.886, 23.896], [8.483, 10.87, 23.889], [2.085, 12.551, 25.036], [6.379, 12.551, 25.03], [4.247, 6.18, 25.088], [8.478, 6.17, 25.087]]}, "structure_relaxed_in_r2scan": {"lattice_angstrom": [[8.495, 0.0, 0.0], [0.0, 12.744, 0.0], [-0.054, -5.024, 43.973]], "species": ["Y", "Y", "Y", "Y", "Si", "Si", "Si", "Si", "Si", "Si", "Si", "Si", "Y", "Y", "Y", "Y", "Y", "Y", "Y", "Y", "P", "P", "P", "As", "P", "P", "P", "Y", "In", "In", "In", "In", "In", "In", "As", "As", "As", "As", "As", "As", "In", "In", "In", "In", "In", "In", "P", "P", "P", "P", "P", "P", "In", "In", "In", "In", "In", "In", "As", "As", "As", "As", "As", "As", "In", "In", "In", "In", "In", "In", "P", "P", "P", "P", "P", "P", "In", "In", "In", "In", "In", "In", "As", "As", "As", "As", "As", "As", "In", "In", "In", "In", "In", "In", "P", "P", "P", "P", "P", "P", "In", "In", "In", "In", "In", "In", "As", "As", "As", "As", "As", "As", "In", "In", "In", "In", "In", "In", "P", "P", "P", "P", "P", "P", "In", "In", "In", "In", "In", "In", "Y", "As", "As", "As", "As", "As", "As", "As", "Y", "Y", "Y", "Y", "Y", "Y", "Y", "Y", "Si", "Si", "Si", "Si", "Si", "Si", "Si", "Si", "Y", "Y", "Y", "Y", "Y", "Y", "Y", "Y", "Si", "Si", "Si", "Si", "Si", "Si", "Si", "Si", "Y", "Y", "Y", "Y", "Y", "Y", "Y", "Y", "Si", "Si", "Si", "Si", "Si", "Si", "Si", "Si", "Y", "Y", "Y", "Y"], "cartesian_positions_angstrom": [[0.041, 7.773, -18.716], [4.289, 7.801, -18.717], [6.416, 1.429, -18.71], [2.157, 1.418, -18.714], [0.047, 3.081, -17.579], [4.275, 3.078, -17.578], [2.141, 9.413, -17.476], [6.44, 9.424, -17.453], [4.284, 5.474, -17.1], [2.151, 11.835, -16.966], [6.432, 11.876, -16.959], [0.046, 5.387, -16.889], [2.143, 7.053, -15.692], [6.441, 7.051, -15.685], [4.281, 0.686, -15.665], [0.071, 0.729, -15.56], [6.318, 3.677, -15.56], [2.241, 3.648, -15.447], [4.3, 10.145, -15.412], [0.04, 10.042, -15.26], [2.158, 11.831, -14.663], [6.432, 11.889, -14.634], [4.293, 5.474, -14.236], [4.28, 7.803, -14.018], [0.01, 2.941, -13.904], [0.046, 7.349, -13.88], [4.261, 2.547, -13.754], [6.521, 1.658, -12.606], [0.029, 5.064, -12.425], [0.11, 11.946, -12.304], [4.183, 12.035, -12.222], [0.042, 9.067, -11.984], [4.172, 4.41, -11.902], [4.254, 9.168, -11.771], [6.498, 4.219, -10.657], [2.112, 12.737, -10.647], [6.388, 12.593, -10.51], [1.939, 4.338, -10.574], [6.43, 8.447, -10.487], [2.1, 8.532, -10.42], [6.375, 10.513, -8.9], [6.38, 2.065, -8.977], [6.371, 6.314, -8.967], [2.121, 10.707, -8.969], [2.101, 2.114, -9.062], [2.128, 6.38, -8.952], [8.495, 10.62, -7.501], [8.495, 2.124, -7.501], [8.495, 6.372, -7.501], [4.247, 10.62, -7.501], [4.247, 2.124, -7.501], [4.247, 6.372, -7.501], [0.0, 0.0, -6.048], [0.0, 4.248, -6.048], [0.0, 8.496, -6.048], [4.247, 0.0, -6.048], [4.247, 4.248, -6.048], [4.247, 8.496, -6.048], [6.371, 12.744, -4.501], [6.371, 4.248, -4.501], [6.371, 8.496, -4.501], [2.124, 12.744, -4.501], [2.124, 4.248, -4.501], [2.124, 8.496, -4.501], [6.371, 10.62, -2.952], [6.371, 2.124, -2.952], [6.371, 6.372, -2.952], [2.124, 10.62, -2.952], [2.124, 2.124, -2.952], [2.124, 6.372, -2.952], [8.495, 10.62, -1.5], [8.495, 2.124, -1.5], [8.495, 6.372, -1.5], [4.247, 10.62, -1.5], [4.247, 2.124, -1.5], [4.247, 6.372, -1.5], [0.0, 0.0, -0.047], [0.0, 4.248, -0.047], [0.0, 8.496, -0.047], [4.247, 0.0, -0.047], [4.247, 4.248, -0.047], [4.247, 8.496, -0.047], [6.371, 12.744, 1.5], [6.371, 4.248, 1.5], [6.371, 8.496, 1.5], [2.124, 12.744, 1.5], [2.124, 4.248, 1.5], [2.124, 8.496, 1.5], [6.371, 10.62, 3.048], [6.371, 2.124, 3.048], [6.371, 6.372, 3.048], [2.124, 10.62, 3.048], [2.124, 2.124, 3.048], [2.124, 6.372, 3.048], [8.495, 10.62, 4.501], [8.495, 2.124, 4.501], [8.495, 6.372, 4.501], [4.247, 10.62, 4.501], [4.247, 2.124, 4.501], [4.247, 6.372, 4.501], [0.0, 0.0, 5.954], [0.0, 4.248, 5.954], [0.0, 8.496, 5.954], [4.247, 0.0, 5.954], [4.247, 4.248, 5.954], [4.247, 8.496, 5.954], [6.371, 12.744, 7.501], [6.371, 4.248, 7.501], [6.371, 8.496, 7.501], [2.124, 12.744, 7.501], [2.124, 4.248, 7.501], [2.124, 8.496, 7.501], [6.367, 10.62, 9.12], [6.366, 2.131, 9.025], [6.367, 6.363, 9.039], [2.121, 10.62, 9.064], [2.119, 2.118, 9.006], [2.118, 6.367, 9.048], [0.01, 2.17, 10.394], [4.227, 2.169, 10.394], [4.248, 6.313, 10.455], [8.484, 6.315, 10.457], [4.204, 10.624, 10.727], [8.531, 10.626, 10.725], [4.191, 4.218, 11.956], [0.044, 4.218, 11.957], [8.404, 0.286, 12.068], [4.323, 0.287, 12.07], [8.381, 8.246, 12.094], [4.344, 8.242, 12.094], [2.118, 10.649, 12.628], [6.364, 3.723, 13.365], [2.118, 4.212, 13.45], [6.365, 1.153, 13.624], [6.362, 7.544, 13.65], [2.114, 0.461, 13.701], [2.115, 8.096, 13.721], [6.359, 10.747, 14.624], [8.436, 12.403, 15.615], [4.283, 12.405, 15.617], [2.111, 5.957, 15.642], [8.388, 8.895, 15.617], [4.331, 8.893, 15.62], [6.359, 5.723, 15.646], [2.111, 2.54, 15.746], [6.359, 2.525, 16.069], [2.113, 10.533, 16.84], [0.025, 4.187, 16.961], [4.199, 4.187, 16.96], [6.359, 10.508, 17.061], [8.477, 6.57, 17.551], [4.24, 6.574, 17.547], [2.112, 0.11, 17.621], [6.359, 0.14, 17.696], [2.112, 8.192, 18.753], [6.358, 8.178, 18.79], [4.21, 1.797, 18.789], [0.012, 1.798, 18.794], [2.112, 4.741, 18.972], [6.358, 4.729, 18.966], [4.196, 11.067, 18.966], [8.522, 11.066, 18.969], [2.113, -0.009, 20.146], [6.357, -0.031, 20.142], [4.233, 6.382, 20.151], [8.483, 6.377, 20.153], [2.11, 2.382, 20.776], [6.358, 2.361, 20.763], [4.229, 8.728, 20.778], [8.487, 8.731, 20.772], [2.111, 10.378, 21.962], [6.357, 10.366, 21.938], [4.24, 4.033, 21.962], [8.475, 4.024, 21.953], [2.11, 6.924, 22.113], [6.359, 6.918, 22.116], [4.236, 0.549, 22.076], [8.48, 0.547, 22.08], [2.107, 2.208, 23.264], [6.361, 2.21, 23.266], [4.233, 8.574, 23.286], [8.482, 8.568, 23.283], [2.106, 4.566, 23.957], [6.362, 4.576, 23.956], [4.234, 10.919, 23.91], [8.481, 10.921, 23.914], [2.084, 12.599, 25.07], [6.383, 12.611, 25.063], [4.236, 6.22, 25.119], [8.481, 6.216, 25.132]]}}, {"contact_face": "(021)", "contact_strains_percent": [4.4, 2.9], "area_angstrom2": 90.2, "formula": "As26In45P25Si24Y33", "electron_barrier_eV": -0.23, "hole_barrier_eV": 0.98, "interface_energy_J_per_m2": -0.28, "rough_electron_barriers_at_the_semiconductors_upper_and_lower_faces_from_the_field_in_its_middle_eV": [-0.08, -0.37], "k_mesh": [4, 4, 1], "largest_force_eV_per_angstrom": 0.101, "relaxation_settled": true, "thickest_mixed_layer_angstrom": 2.5, "contact_atoms": 57, "contact_atoms_over_3.6_angstrom_from_the_semiconductors": 35, "structure_from_the_learned_potential": {"lattice_angstrom": [[-8.495, 4.248, 0.0], [-4.247, -8.496, 0.0], [1.331, 1.214, 43.464]], "species": ["Y", "Y", "Y", "Y", "Y", "Y", "Si", "Si", "Si", "Si", "Si", "Si", "Y", "Y", "Y", "Y", "Y", "Y", "P", "P", "P", "P", "P", "Y", "In", "Y", "In", "In", "In", "In", "As", "As", "As", "As", "As", "In", "In", "In", "In", "In", "P", "P", "P", "P", "P", "In", "In", "In", "In", "In", "As", "As", "As", "As", "As", "In", "In", "In", "In", "In", "P", "P", "P", "P", "P", "In", "In", "In", "In", "In", "As", "As", "As", "As", "As", "In", "In", "In", "In", "In", "P", "P", "P", "P", "P", "In", "In", "In", "In", "In", "As", "As", "As", "As", "As", "In", "In", "In", "In", "In", "P", "P", "P", "P", "P", "In", "In", "In", "In", "In", "Y", "As", "As", "As", "As", "As", "As", "Y", "Y", "Y", "Y", "Y", "Y", "Si", "Si", "Si", "Si", "Si", "Si", "Y", "Y", "Y", "Y", "Y", "Y", "Si", "Si", "Si", "Si", "Si", "Si", "Y", "Y", "Y", "Y", "Y", "Y", "Si", "Si", "Si", "Si", "Si", "Si"], "cartesian_positions_angstrom": [[-3.462, 1.035, -18.741], [-3.472, -6.044, -18.72], [-7.728, -0.4, -18.705], [-2.341, -2.373, -18.502], [-6.576, 3.311, -18.494], [-6.596, -3.77, -18.471], [-0.757, -0.034, -17.427], [-4.992, -1.446, -17.379], [-9.25, -2.876, -17.276], [-5.782, 0.926, -16.987], [-5.79, -6.171, -16.93], [-10.049, -0.509, -16.889], [-8.411, 1.716, -15.783], [-4.182, -3.862, -15.609], [-8.443, -5.327, -15.581], [-11.724, -2.956, -15.306], [-3.025, -0.109, -15.29], [-7.221, -1.54, -15.123], [-5.773, 0.926, -14.717], [-5.871, -6.033, -14.685], [-10.076, -0.456, -14.587], [-0.353, -0.728, -13.83], [-4.649, -2.15, -13.523], [-2.092, -2.484, -12.679], [-8.46, -3.862, -12.592], [-6.658, 2.268, -12.509], [-4.13, 0.287, -12.195], [-8.411, -0.868, -12.142], [-4.479, -4.699, -12.073], [-4.257, -7.572, -11.823], [-10.498, -4.176, -10.584], [-6.337, 0.08, -10.571], [-10.617, -0.076, -10.558], [-6.587, -4.257, -10.604], [-2.088, -0.094, -10.49], [-6.359, 2.168, -8.921], [-10.614, -2.14, -8.888], [-6.412, -6.358, -8.972], [-6.361, -2.148, -9.002], [-2.106, -2.194, -8.899], [-8.495, -6.372, -7.501], [-8.495, -2.124, -7.501], [-4.247, -6.372, -7.501], [-4.247, -2.124, -7.501], [-8.495, 2.124, -7.501], [-8.495, -4.248, -6.048], [-8.495, 0.0, -6.048], [-4.247, -4.248, -6.048], [-4.247, 0.0, -6.048], [0.0, 0.0, -6.048], [-10.618, -4.248, -4.501], [-10.618, 0.0, -4.501], [-6.371, -4.248, -4.501], [-6.371, 0.0, -4.501], [-2.124, 0.0, -4.501], [-6.371, 2.124, -2.952], [-10.618, -2.124, -2.952], [-6.371, -6.372, -2.952], [-6.371, -2.124, -2.952], [-2.124, -2.124, -2.952], [-8.495, -6.372, -1.5], [-8.495, -2.124, -1.5], [-4.247, -6.372, -1.5], [-4.247, -2.124, -1.5], [-8.495, 2.124, -1.5], [-8.495, -4.248, -0.047], [-8.495, 0.0, -0.047], [-4.247, -4.248, -0.047], [-4.247, 0.0, -0.047], [0.0, 0.0, -0.047], [-10.618, -4.248, 1.5], [-10.618, 0.0, 1.5], [-6.371, -4.248, 1.5], [-6.371, 0.0, 1.5], [-2.124, 0.0, 1.5], [-6.371, 2.124, 3.048], [-10.618, -2.124, 3.048], [-6.371, -6.372, 3.048], [-6.371, -2.124, 3.048], [-2.124, -2.124, 3.048], [-8.495, -6.372, 4.501], [-8.495, -2.124, 4.501], [-4.247, -6.372, 4.501], [-4.247, -2.124, 4.501], [-8.495, 2.124, 4.501], [-8.495, -4.248, 5.954], [-8.495, 0.0, 5.954], [-4.247, -4.248, 5.954], [-4.247, 0.0, 5.954], [0.0, 0.0, 5.954], [-10.618, -4.248, 7.501], [-10.618, 0.0, 7.501], [-6.371, -4.248, 7.501], [-6.371, 0.0, 7.501], [-2.124, 0.0, 7.501], [-6.389, 2.104, 9.01], [-10.655, -2.119, 8.983], [-6.31, -6.378, 9.044], [-6.343, -2.107, 9.029], [-2.214, -2.12, 9.113], [-4.234, 1.932, 10.373], [-8.495, 2.085, 10.502], [-8.474, -2.154, 10.515], [-4.365, -2.019, 10.657], [-4.216, -6.362, 10.643], [-8.618, -4.488, 11.804], [-4.697, -4.154, 12.024], [-8.24, 0.165, 12.166], [-7.472, 3.68, 12.243], [-4.065, 0.118, 12.29], [-10.536, -1.938, 12.306], [-6.69, -5.02, 13.62], [-2.642, -3.919, 13.839], [-6.657, 1.625, 13.887], [-1.396, 0.119, 14.684], [-5.668, -1.346, 14.75], [-9.837, -2.942, 14.802], [-4.082, 1.32, 15.241], [-8.486, -0.188, 15.39], [-4.277, -5.783, 15.468], [-7.362, 3.559, 15.802], [-3.074, -2.023, 15.806], [-7.262, -3.439, 15.877], [-1.474, 0.28, 17.083], [-5.724, -1.094, 17.106], [-10.008, -2.507, 17.128], [-6.52, -5.856, 17.558], [-2.295, -4.432, 17.568], [-6.515, 1.221, 17.587], [-9.188, 2.132, 18.68], [-4.934, -3.517, 18.681], [-9.187, -4.945, 18.69], [-3.793, 0.164, 18.892], [-8.046, -1.252, 18.913], [-3.817, -6.934, 18.919], [-6.472, -6.002, 20.009], [-10.717, -0.338, 20.01], [-6.465, 1.081, 20.016], [-7.247, -3.663, 20.596], [-3.006, -2.247, 20.596], [-7.246, 3.408, 20.597], [-1.42, 0.071, 21.715], [-9.902, -2.752, 21.722], [-5.672, -1.336, 21.732], [-8.774, 0.904, 21.944], [-8.771, -6.17, 21.941], [-4.528, -4.751, 21.928], [-7.185, -3.833, 23.056], [-2.95, -2.426, 23.055], [-7.187, 3.239, 23.054], [-7.965, -1.517, 23.683], [-3.72, -0.099, 23.644], [-3.72, -7.167, 23.613]]}, "structure_relaxed_in_r2scan": {"lattice_angstrom": [[-8.495, 4.248, 0.0], [-4.247, -8.496, 0.0], [1.312, 1.263, 43.48]], "species": ["Y", "Y", "Y", "Y", "Y", "Y", "Si", "Si", "Si", "Si", "Si", "Si", "Y", "Y", "Y", "Y", "Y", "Y", "P", "P", "P", "P", "P", "Y", "In", "Y", "In", "In", "In", "In", "As", "As", "As", "As", "As", "In", "In", "In", "In", "In", "P", "P", "P", "P", "P", "In", "In", "In", "In", "In", "As", "As", "As", "As", "As", "In", "In", "In", "In", "In", "P", "P", "P", "P", "P", "In", "In", "In", "In", "In", "As", "As", "As", "As", "As", "In", "In", "In", "In", "In", "P", "P", "P", "P", "P", "In", "In", "In", "In", "In", "As", "As", "As", "As", "As", "In", "In", "In", "In", "In", "P", "P", "P", "P", "P", "In", "In", "In", "In", "In", "Y", "As", "As", "As", "As", "As", "As", "Y", "Y", "Y", "Y", "Y", "Y", "Si", "Si", "Si", "Si", "Si", "Si", "Y", "Y", "Y", "Y", "Y", "Y", "Si", "Si", "Si", "Si", "Si", "Si", "Y", "Y", "Y", "Y", "Y", "Y", "Si", "Si", "Si", "Si", "Si", "Si"], "cartesian_positions_angstrom": [[-3.461, 1.049, -18.752], [-3.495, -6.039, -18.752], [-7.737, -0.396, -18.732], [-2.354, -2.342, -18.52], [-6.587, 3.342, -18.52], [-6.603, -3.74, -18.492], [-0.775, 0.005, -17.41], [-5.001, -1.402, -17.368], [-9.268, -2.842, -17.287], [-5.804, 0.968, -17.021], [-5.817, -6.125, -16.932], [-10.079, -0.472, -16.942], [-8.42, 1.748, -15.806], [-4.202, -3.833, -15.609], [-8.455, -5.3, -15.589], [-11.745, -2.913, -15.309], [-3.012, -0.053, -15.264], [-7.228, -1.482, -15.133], [-5.784, 0.935, -14.758], [-5.87, -6.014, -14.67], [-10.094, -0.446, -14.634], [-0.308, -0.719, -13.837], [-4.639, -2.16, -13.509], [-2.048, -2.484, -12.7], [-8.52, -3.81, -12.578], [-6.662, 2.193, -12.515], [-4.127, 0.215, -12.173], [-8.402, -0.789, -12.153], [-4.463, -4.714, -12.121], [-4.282, -7.599, -11.806], [-10.505, -4.204, -10.584], [-6.308, 0.06, -10.514], [-10.616, -0.088, -10.566], [-6.595, -4.268, -10.634], [-2.105, -0.1, -10.44], [-6.363, 2.161, -8.926], [-10.611, -2.151, -8.919], [-6.412, -6.343, -8.99], [-6.352, -2.177, -9.025], [-2.109, -2.217, -8.914], [-8.495, -6.372, -7.501], [-8.495, -2.124, -7.501], [-4.247, -6.372, -7.501], [-4.247, -2.124, -7.501], [-8.495, 2.124, -7.501], [-8.495, -4.248, -6.048], [-8.495, 0.0, -6.048], [-4.247, -4.248, -6.048], [-4.247, 0.0, -6.048], [0.0, 0.0, -6.048], [-10.618, -4.248, -4.501], [-10.618, 0.0, -4.501], [-6.371, -4.248, -4.501], [-6.371, 0.0, -4.501], [-2.124, 0.0, -4.501], [-6.371, 2.124, -2.952], [-10.618, -2.124, -2.952], [-6.371, -6.372, -2.952], [-6.371, -2.124, -2.952], [-2.124, -2.124, -2.952], [-8.495, -6.372, -1.5], [-8.495, -2.124, -1.5], [-4.247, -6.372, -1.5], [-4.247, -2.124, -1.5], [-8.495, 2.124, -1.5], [-8.495, -4.248, -0.047], [-8.495, 0.0, -0.047], [-4.247, -4.248, -0.047], [-4.247, 0.0, -0.047], [0.0, 0.0, -0.047], [-10.618, -4.248, 1.5], [-10.618, 0.0, 1.5], [-6.371, -4.248, 1.5], [-6.371, 0.0, 1.5], [-2.124, 0.0, 1.5], [-6.371, 2.124, 3.048], [-10.618, -2.124, 3.048], [-6.371, -6.372, 3.048], [-6.371, -2.124, 3.048], [-2.124, -2.124, 3.048], [-8.495, -6.372, 4.501], [-8.495, -2.124, 4.501], [-4.247, -6.372, 4.501], [-4.247, -2.124, 4.501], [-8.495, 2.124, 4.501], [-8.495, -4.248, 5.954], [-8.495, 0.0, 5.954], [-4.247, -4.248, 5.954], [-4.247, 0.0, 5.954], [0.0, 0.0, 5.954], [-10.618, -4.248, 7.501], [-10.618, 0.0, 7.501], [-6.371, -4.248, 7.501], [-6.371, 0.0, 7.501], [-2.124, 0.0, 7.501], [-6.403, 2.107, 9.027], [-10.647, -2.125, 8.99], [-6.3, -6.376, 9.07], [-6.329, -2.109, 9.046], [-2.211, -2.122, 9.136], [-4.242, 1.975, 10.355], [-8.499, 2.126, 10.524], [-8.475, -2.157, 10.444], [-4.353, -2.009, 10.666], [-4.186, -6.389, 10.651], [-8.645, -4.467, 11.822], [-4.679, -4.16, 12.032], [-8.246, 0.221, 12.228], [-7.482, 3.744, 12.281], [-4.045, 0.171, 12.276], [-10.449, -1.887, 12.287], [-6.683, -5.065, 13.581], [-2.69, -3.927, 13.862], [-6.571, 1.66, 13.884], [-1.363, 0.074, 14.695], [-5.689, -1.337, 14.769], [-9.843, -2.957, 14.79], [-4.006, 1.287, 15.215], [-8.488, -0.194, 15.361], [-4.269, -5.809, 15.434], [-7.341, 3.519, 15.826], [-3.106, -2.039, 15.811], [-7.259, -3.455, 15.866], [-1.479, 0.259, 17.096], [-5.73, -1.138, 17.133], [-10.006, -2.538, 17.136], [-6.512, -5.874, 17.549], [-2.289, -4.46, 17.572], [-6.52, 1.184, 17.601], [-9.184, 2.114, 18.708], [-4.93, -3.53, 18.706], [-9.197, -4.944, 18.715], [-3.805, 0.165, 18.901], [-8.054, -1.267, 18.925], [-3.816, -6.936, 18.936], [-6.478, -5.994, 20.028], [-10.724, -0.323, 20.02], [-6.482, 1.089, 20.034], [-7.255, -3.652, 20.607], [-3.018, -2.224, 20.6], [-7.262, 3.43, 20.605], [-1.429, 0.089, 21.724], [-9.915, -2.745, 21.729], [-5.675, -1.322, 21.747], [-8.795, 0.943, 21.96], [-8.786, -6.137, 21.949], [-4.546, -4.712, 21.935], [-7.2, -3.802, 23.056], [-2.966, -2.395, 23.062], [-7.201, 3.263, 23.068], [-7.988, -1.478, 23.686], [-3.738, -0.061, 23.659], [-3.74, -7.128, 23.632]]}}], "notes_on_the_results": {"notes": ["in cells 1, 2, 3 and 4 the two interfaces together are rich in the semiconductor's anions, as the search could choose among a face's endings and add atoms; a real contact with fewer to draw on could have another barrier", "at electron barriers under 0.10 eV the Fermi level is inside r²SCAN's own conduction band, whose electrons may hold the barrier up", "in all of its cells the two crystals have mixed, so the interface isn't abrupt: the barrier there is that of the mixed layer found, and not of the contact's own crystal and face, and the interface energy includes the heat of that reaction, as far as this thin cell and short search let it go", "the search could add or remove atoms at the chemical potentials given, as if from a reservoir, and the interface energy includes what that gained; had the two crystals been their only source, with pure elements left over or the alloy's proportions shifted, the same cells would give 0.64 J/m², or less if those elements reacted in turn", "along (001) this ordered alloy is a stack of pure planes, and the search tried only three of each face's four endings, so which parent compound's layer meets the contact, and a surplus of up to a plane, may come from that limit or from only a slight preference"]}, "run_times": ["structure search with the learned potential PET-MAD, 5 runs (122 to 192 atoms): 547 to 816 s each on 16 vCPUs (AMD EPYC, Intel Xeon).", "r²SCAN relaxation in our DFT code, 2 runs (122 to 153 atoms): 160 to 242 s each on 16 vCPUs (Intel Xeon).", "r²SCAN single point in our DFT code (122 atoms): 247 s on 16 vCPUs (AMD EPYC).", "r²SCAN relaxation in our DFT code, 2 runs (187 to 190 atoms): 146 to 394 s each on 60 vCPUs (AMD EPYC).", "r²SCAN single point in our DFT code, 3 runs (153 to 190 atoms): 122 to 194 s each on 60 vCPUs (AMD EPYC)."]}